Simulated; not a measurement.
{"formula": "Hf2GaC", "space_group": "P6_3/mmc", "property": "phonon-limited electrical resistivity", "method": {"name": "Harmonic phonons and their coupling to the electrons by linear response in PBEsol, with spin–orbit coupling, and then the Boltzmann equation, whose result our own script scales to the converged plasma energy", "program": "dft", "known_error": "In our tests on 16 heavy metals it gave 0.6 to 1.3 times the measured resistivities, and typically 0.85 times."}, "notes": ["The mesh of phonons stands for a supercell 13 Å wide. The electrons' smearing of 0.4 eV, with which the phonons were calculated, can hide a weak charge-density wave. For the sums over the Fermi surface, the phonons and their coupling were interpolated onto a much denser mesh.", "The resistivity that is given without an axis is the inverse of the conductivity's mean over directions, the mean free path is a mean too, and the plasma energy a root mean square.", "The wire is a square one along the best of three directions at right angles, whose walls scatter every electron diffusely. Wires in other directions may differ: in our two tests on cubic metals, they gave up to 7% more in NiAl, and about twice as much in ReO₃.", "In our tests on 19 superconductors, which were without spin–orbit coupling, λ in PBEsol missed the value inferred from experiment by a factor of 1.4 on average.", "It's in PBEsol since we don't run r²SCAN's linear response with spin–orbit coupling."], "caution": "Some of these results are doubtful; see the notes after them.", "structure": {"cell": {"a": 3.279, "c": 13.929}, "sites": [["Hf", "4f", "1/3", "2/3", 0.5894], ["Ga", "2c", "1/3", "2/3", 0.25], ["C", "2a", 0, 0, 0]], "relaxed_in": "r²SCAN", "starting_structure": "a calculated one, made by putting other elements into a structure from the Materials Project or the Crystallography Open Database and relaxing it with the learned potential PET-OMat"}, "values": {"resistivity_300K_microohm_cm": 18, "resistivity_by_axis_300K_microohm_cm": {"a": 13, "c": 79}, "resistivity_rise_300K_percent_per_K": 0.37, "resistivity_77K_microohm_cm": 3.0, "resistivity_of_8nm_wire_along_best_of_three_axes_300K_microohm_cm": 23, "current_weighted_mean_free_path_300K_nm": 11, "drude_lifetime_300K_fs": 17, "electronic_thermal_conductivity_by_wiedemann_franz_300K_W_per_m_K": 41, "plasma_energy_eV": 4.1, "plasma_energy_by_axis_eV": {"a": 4.8, "c": 1.9}, "root_mean_square_fermi_speed_1e6_m_per_s": 0.61, "states_of_both_spins_at_fermi_level_per_eV_per_atom": 0.27, "electron_phonon_coupling_lambda": 0.25, "transport_electron_phonon_coupling": 0.28, "phonon_energy_below_which_half_of_the_transport_coupling_lies_meV": 16, "phonon_energy_below_which_half_of_the_resistivity_at_77K_lies_meV": 11}, "ground_state": {"method": "r²SCAN", "program": "dft", "energy_above_hull_meV_per_atom": 20, "magnetic_order": "none"}, "notes_on_the_results": {"notes": ["The values aren't for the structure given, but for the one to which it relaxes again in PBEsol without spin–orbit coupling, where its volume is 1.8% smaller.", "In μΩ cm, the resistivity is 1207 times the transport coupling, λ_tr, over the square of the plasma energy in eV, times 0.93 for how fully 300 K excites the phonons, and times 0.94 for the rest: the current favours the states that scatter least, and the bands change within kT of the Fermi level. The rise with temperature and the value at 77 K are by Ziman's formula, which at 77 K lay 10 to 80% above the full Boltzmann equation in our tests.", "The mean free path isn't scaled to the converged plasma energy, and its convergence with the mesh for the Fermi surface wasn't checked. With an eighth of the points on the mesh for the Fermi surface, the resistivity comes out within 1%, and changes by up to 3% along single directions, and the wire's differs by under 1%. The full mesh's density of states is within 3% of the converged one. The phonons' own mesh wasn't refined. At q = (0, 0, 0.5) and q = (0.5, 0, 0.5) in the reciprocal axes of the cell that is given, where a distortion would double the primitive cell, the phonons are merely interpolated, so an instability there could be missed."]}, "run_times": {"this_property": ["PBEsol single point, 2 runs (8 atoms): 5 s (98 k-points) and 7 s (900 k-points) on 4 vCPUs.", "PBEsol relaxation (8 atoms, 363 k-points, 6 steps): 9 s on 4 vCPUs (Intel Xeon 6975P-C).", "PBEsol+SOC DFPT electron–phonon coupling with its ground state, Boltzmann resistivity and Eliashberg equations (8 atoms, 432 k-points, 16-point q-mesh, 8,192-point fine k- and q-mesh): 45 min on 60 vCPUs (AMD EPYC).", "Together these used 45 vCPU-hours."]}}